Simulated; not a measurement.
{"formula": "C5H6ClN3O3", "space_group": "P2_1/c", "property": "electric field gradients and quadrupole couplings", "method": {"name": "r²SCAN+rVV10", "program": "dft", "known_error": "In our tests on 74 crystals, 83 quadrupole couplings of various elements lay typically 10% from the measured ones, and within 25% four times in five, though small ones can be far off."}, "notes": ["The gradients are for atoms at rest. Vzz is the tensor's principal value of largest size. A coupling is the size of eQVzz/h, for the isotope's tabulated quadrupole moment Q (Stone, IAEA, INDC(NDS)-0833, 2021). A site's number counts its element's sites in the structure's order.", "Our tests had no ²H, and no ¹⁴N in a molecule. Where water or a CH₃, NH₃ or NH₄ group turns, a measured coupling is an average, and can be far smaller.", "The remaining notes are on the crystal's structure and ground state.", "In a crystal of molecules, the gap in r²SCAN+rVV10 was typically 35 to 45% narrower than by G₀W₀ in our tests."], "caution": "Some of these results are doubtful; see the notes after them.", "structure": {"cell": {"a": 4.598, "b": 12.913, "c": 12.419, "beta": 103.71}, "sites": [["C", "4e", 0.0398, 0.1294, 0.3313], ["C", "4e", 0.0928, 0.7304, 0.5186], ["C", "4e", 0.1159, 0.5978, 0.0933], ["C", "4e", 0.1329, 0.2336, 0.3313], ["C", "4e", 0.1789, 0.6684, 0.0158], ["H", "4e", 0.1005, 0.0761, 0.2728], ["H", "4e", 0.1231, 0.1236, 0.9053], ["H", "4e", 0.1386, 0.6705, 0.4639], ["H", "4e", 0.1889, 0.5181, 0.0925], ["H", "4e", 0.3593, 0.219, 0.2112], ["H", "4e", 0.3727, 0.1563, 0.7719], ["O", "4e", 0.2278, 0.5044, 0.4073], ["O", "4e", 0.4631, 0.1231, 0.1165], ["O", "4e", 0.4642, 0.5255, 0.6982], ["N", "4e", 0.0563, 0.2007, 0.9052], ["N", "4e", 0.2918, 0.2302, 0.763], ["N", "4e", 0.4354, 0.5337, 0.3643], ["Cl", "4e", 0.3534, 0.6267, 0.9148]], "relaxed_in": "r²SCAN+rVV10", "starting_structure": "a measured one from the Crystallography Open Database"}, "values": {"sites": {"C1": {"Vzz_1e21_V_per_m2": 2.08, "asymmetry": 0.63}, "C2": {"Vzz_1e21_V_per_m2": -3.33, "asymmetry": 0.58}, "C3": {"Vzz_1e21_V_per_m2": 3.62, "asymmetry": 0.25}, "C4": {"Vzz_1e21_V_per_m2": -2.66, "asymmetry": 0.82}, "C5": {"Vzz_1e21_V_per_m2": 3.08, "asymmetry": 0.75}, "H1": {"Vzz_1e21_V_per_m2": 2.7, "asymmetry": 0.09, "isotope": "2H", "quadrupole_coupling_size_MHz": 0.186, "highest_NQR_line_MHz": 0.144}, "H2": {"Vzz_1e21_V_per_m2": 2.33, "asymmetry": 0.24, "isotope": "2H", "quadrupole_coupling_size_MHz": 0.161, "highest_NQR_line_MHz": 0.13}, "H3": {"Vzz_1e21_V_per_m2": 2.66, "asymmetry": 0.08, "isotope": "2H", "quadrupole_coupling_size_MHz": 0.184, "highest_NQR_line_MHz": 0.142}, "H4": {"Vzz_1e21_V_per_m2": 2.85, "asymmetry": 0.04, "isotope": "2H", "quadrupole_coupling_size_MHz": 0.197, "highest_NQR_line_MHz": 0.149}, "H5": {"Vzz_1e21_V_per_m2": 3.15, "asymmetry": 0.19, "isotope": "2H", "quadrupole_coupling_size_MHz": 0.218, "highest_NQR_line_MHz": 0.174}, "H6": {"Vzz_1e21_V_per_m2": 3.0, "asymmetry": 0.22, "isotope": "2H", "quadrupole_coupling_size_MHz": 0.207, "highest_NQR_line_MHz": 0.167}, "O1": {"Vzz_1e21_V_per_m2": 21.6, "asymmetry": 0.74, "isotope": "17O", "quadrupole_coupling_size_MHz": 13.4, "highest_NQR_line_MHz": 3.69}, "O2": {"Vzz_1e21_V_per_m2": 21.4, "asymmetry": 0.87, "isotope": "17O", "quadrupole_coupling_size_MHz": 13.2, "highest_NQR_line_MHz": 3.58}, "O3": {"Vzz_1e21_V_per_m2": 21.5, "asymmetry": 0.81, "isotope": "17O", "quadrupole_coupling_size_MHz": 13.3, "highest_NQR_line_MHz": 3.63}, "N1": {"Vzz_1e21_V_per_m2": 3.67, "asymmetry": 0.96, "isotope": "14N", "quadrupole_coupling_size_MHz": 1.82, "highest_NQR_line_MHz": 1.8}, "N2": {"Vzz_1e21_V_per_m2": -7.05, "asymmetry": 0.45, "isotope": "14N", "quadrupole_coupling_size_MHz": 3.48, "highest_NQR_line_MHz": 3.0}, "N3": {"Vzz_1e21_V_per_m2": -0.35, "asymmetry": 0.65, "isotope": "14N", "quadrupole_coupling_size_MHz": 0.173, "highest_NQR_line_MHz": 0.157}, "Cl": {"Vzz_1e21_V_per_m2": 36.7, "asymmetry": 0.1, "Vzz_axis": "towards a neighbouring C", "isotope": "35Cl", "quadrupole_coupling_size_MHz": 72.5, "highest_NQR_line_MHz": 36.3}}}, "ground_state": {"method": "r²SCAN+rVV10", "program": "dft", "energy_above_hull_meV_per_atom": 417, "magnetic_order": "none"}, "notes_on_the_results": {"notes": ["Among the atoms of Cl, Vzz lies along 2 different directions.", "By Löwdin's projections, Cl's p orbital along the axis of Vzz holds 1.26 electrons, and the two across it 1.94 each on average. These counts move charge from anions to cations, so they compare only between sites with like neighbours, and to about 0.03 electron. In our tests such counts followed large changes of a gradient, but not always those of about 10%.", "Where the asymmetry is near 1, Vzz's sign and axis say little.", "The remaining notes are on the crystal's structure and ground state.", "Its volume ends 8% smaller than in the measured structure from which it began. The calculation leaves out thermal and zero-point expansion."]}, "run_times": {"this_property": ["r²SCAN+rVV10 single point with electric field gradients (72 atoms, 56 k-points): 42 s on 16 vCPUs (Intel Xeon).", "r²SCAN+rVV10 single point (72 atoms, 56 k-points): 42 s on 16 vCPUs (Intel Xeon).", "Together these used 22 vCPU-minutes."]}}